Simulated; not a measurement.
{"formula": "LiTi2O4", "space_group": "Fd-3m", "property": "the electronic and static permittivities, Born charges and optical vibrations at Γ", "method": {"name": "the dielectric response, starting from the crystal as relaxed in r²SCAN0", "program": "our DFT code", "run_in": "PBEsol+U", "as_run": ["A magnet's response isn't set up here in r²SCAN0, and r²SCAN gave no gap of 0.3 eV or more, so the crystal was relaxed again in PBEsol+U, with a U of 4 eV on Ti. Its cell is then 3.1% larger, with the space group P2, and its gap on the k-mesh is 1.23 eV."], "in_general": "Perturbation theory gives the electronic permittivity and, except in most magnets, the Born charges. Where it can't take the ground state's functional, another stands in. Harmonic vibrations give the ions' part. Against measurements, r²SCAN's electronic permittivity was typically 5% off (HSE06's 2%), at worst 31% high or 66% low, and the top frequency 3%. Across 120 crystals, r²SCAN's static permittivity was typically 4% off below 20, and 21% above. Our DFT code gives the electrons' response and force constants. A repeat uses VASP. Our own scripts take slopes where runs give only forces or Berry phases, impose symmetry and sum rules, find the modes, and apply Gonze and Lee's formulas.", "caveats": ["In our tests on other crystals, without a U, PBEsol's electronic permittivity was typically 10% above measurement, and more at narrow gaps.", "In our tests r²SCAN's ε∞ was 7% above measurement in GaAs, but 29% in Cu₂O, whose band edge has d states."]}, "notes": ["Our DFT code calculated the response to a field and the vibrations at Γ by perturbation theory in PBEsol+U, for the relaxed crystal, in its magnetic order."], "caution": "Some of these results are doubtful; see the notes after them.", "structure": {"origin_choice": 2, "cell": {"a": 8.407}, "sites": [["Li", "8a", 0.125, 0.125, 0.125], ["Ti", "16d", 0.5, 0.5, 0.5], ["O", "32e", 0.2634, 0.2634, 0.2634]], "relaxed_in": "r²SCAN0", "starting_structure": "a measured one from the Crystallography Open Database"}, "values": {"electronic_permittivity": 4.78, "static_permittivity": null, "refractive_index": 2.187, "birefringence": 0.012, "lowest_optical_vibration_at_Γ_in_cm⁻¹": -205, "highest_vibration_at_Γ_without_the_longitudinal_shift_in_cm⁻¹": 652, "highest_vibration_at_Γ_with_the_longitudinal_shift_in_cm⁻¹": 703}, "notes_on_the_results": {"notes": ["A magnet's response isn't set up here in r²SCAN0, and r²SCAN gave no gap of 0.3 eV or more, so the crystal was relaxed again in PBEsol+U, with a U of 4 eV on Ti. Its cell is then 3.1% larger, with the space group P2, and its gap on the k-mesh is 1.23 eV. In our tests on other crystals, without a U, PBEsol's electronic permittivity was typically 10% above measurement, and more at narrow gaps.", "Electronic permittivity ε∞, with the ions held: 4.81 along b, and from 4.75 to 4.80 in the plane of a and c, with a mean of 4.78. Well below the gap and above the vibrations, the mean gives a refractive index of 2.187, and the birefringence is 0.012. In PBEsol+U, whose gaps are usually too narrow, the least direct gap is only 1.48 eV, so the index and the figures that follow from it may be too large. In our tests r²SCAN's ε∞ was 7% above measurement in GaAs, but 29% in Cu₂O, whose band edge has d states.", "Born charges in e, as means over directions, with their range over an element's sites: Li +1.22 to +1.23, Ti +2.99 to +5.00, O −2.33 to −2.26.", "The static permittivity is too unsure to count as a result. A vibration at Γ is imaginary, at 205i cm⁻¹, so in PBEsol+U the crystal would distort, unless zero-point motion or heat holds it. The ions' response holds only at a minimum. Moving the atoms along the vibration at 205i cm⁻¹ would lower the space group to P1. From the electrons and the real vibrations alone, the static permittivity would be 17.4 along b, and from 17.3 to 18.3 in the plane of a and c, with a mean of 17.7.", "Optical vibrations at Γ, without the longitudinal shift, run from 205i to 652 cm⁻¹, and number 81. The lowest one's kinetic energy is 61% O and 38% Ti, and the highest one's 83% O and 15% Ti. With the field that a long polar wave brings, the highest frequency in any direction is 703 cm⁻¹, and that vibration's kinetic energy is 61% O and 33% Ti."], "on_the_method": {"caveats": ["In PBEsol+U, whose gaps are usually too narrow, the least direct gap is only 1.48 eV, so the index and the figures that follow from it may be too large.", "The static permittivity is too unsure to count as a result. A vibration at Γ is imaginary, at 205i cm⁻¹, so in PBEsol+U the crystal would distort, unless zero-point motion or heat holds it.", "Its ground state is ferrimagnetic by opposed spins, unequal in size or number, on sites that are all alike in the starting structure."]}}, "run_times": {"this_calculation": ["Our DFT code, r²SCAN single point (28 atoms, 36 k-points, spin-polarised): 12 s on 16 vCPUs (AMD EPYC).", "Our DFT code, r²SCAN relaxation, 3 runs (28 atoms, spin-polarised): from 28 s (294 k-points, 3 steps) to 2.9 min (140 k-points, 10 steps) on 16 vCPUs (AMD EPYC), summing to 5.2 min.", "Our DFT code, r²SCAN+U single point, 4 runs (28 atoms, spin-polarised): from 15 s (36 k-points) to 70 s (140 k-points) on 16 vCPUs (AMD EPYC), summing to 2.6 min.", "Our DFT code, r²SCAN+U search for the lowest filling of the orbitals (28 atoms, 8 k-points, spin-polarised, light settings): 96 s on 4 vCPUs (Intel Xeon).", "Our DFT code, r²SCAN+U relaxation (28 atoms, 72 k-points, spin-polarised, 9 steps): 80 s on 16 vCPUs (AMD EPYC).", "Our DFT code, PBEsol+U single point, 2 runs (28 atoms, 36 k-points, spin-polarised): 41 to 64 s each on 4 vCPUs (Intel Xeon).", "Our DFT code, PBEsol+U single point (28 atoms, 140 k-points, spin-polarised): 47 s on 16 vCPUs (AMD EPYC).", "Our DFT code, PBEsol+U search for the lowest filling of the orbitals (28 atoms, 8 k-points, spin-polarised, light settings): 93 s on 4 vCPUs (Intel Xeon).", "Our DFT code, PBEsol+U relaxation (28 atoms, 36 k-points, spin-polarised, 9 steps): 71 s on 16 vCPUs (AMD EPYC).", "Our DFT code, PBEsol+U single point with band energies, 3 runs (28 atoms, 140 k-points, spin-polarised): from 38 s (bands at 9 k-points) to 57 s (bands at 98 k-points) on 16 vCPUs (AMD EPYC), summing to 2.3 min.", "Our DFT code, PBEsol+U DFPT Γ-point phonons, permittivity and Born charges with their ground state (28 atoms, 72 k-points, 288-point k-mesh for the field's response in a reduced basis, spin-polarised): 2.5 h on 16 vCPUs (AMD EPYC).", "Together these used 43 vCPU-hours."]}}